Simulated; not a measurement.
{"material": "amorphous Sn₃₆Zr₂₆Mg₂₀Ga₁₈ oxide", "nominal_atomic_percent": {"Ga": 6.64, "Mg": 7.38, "O": 63.1, "Sn": 13.28, "Zr": 9.59}, "how_its_cells_were_made": "The learned potential PET-MAD-S 1.6 cooled 6 melts of about 99 atoms (starting temperature 3700 to 4300 K) at 81 to 94 K/ps, with its pressure corrected to DFT's, to 45% of their starting temperature, and then to 300 K in a few ps. VASP, in r²SCAN+rVV10 without spin, then relaxed each glass's atoms and volume at 0 K. Springs kept the hot anions from pairing. So fast a quench leaves more disorder than a real glass has, and the composition may really crystallise or unmix.", "cell": "Number 5 of 6. One cell's values scatter about the glass's.", "atoms_in_the_cell": {"Ga": 6, "Mg": 7, "O": 62, "Sn": 13, "Zr": 10}, "structure": {"method": "A learned potential's quench, last relaxed in r²SCAN+rVV10 by our DFT code.", "cubic_cell_side_angstrom": 10.636, "positions_angstrom": {"Ga": [[2.22, 9.86, 0.44], [8.4, 4.76, 0.87], [10.03, 10.49, 10.5], [0.72, 8.49, 8.32], [8.98, 7.68, 0.96], [8.83, 1.99, 2.45]], "Mg": [[0.98, 1.07, 8.26], [7.53, 8.28, 6.0], [4.17, 8.92, 7.97], [3.05, 3.02, 8.11], [0.37, 3.94, 3.02], [9.6, 8.41, 3.55], [6.66, 6.81, 9.36]], "O": [[6.46, 8.78, 10.44], [1.07, 9.86, 9.52], [4.13, 4.16, 4.0], [9.87, 4.78, 7.2], [4.17, 4.81, 6.98], [7.31, 1.01, 2.89], [5.01, 2.76, 8.76], [1.38, 5.34, 4.19], [7.24, 4.41, 5.69], [1.4, 2.86, 9.19], [6.33, 5.06, 8.62], [2.88, 7.93, 4.04], [4.35, 3.64, 1.28], [2.87, 10.53, 2.13], [10.16, 10.18, 4.06], [7.02, 0.81, 9.54], [4.63, 1.11, 3.88], [5.36, 9.04, 2.13], [5.92, 6.66, 4.08], [7.15, 3.49, 0.17], [8.3, 6.2, 2.09], [8.58, 6.38, 10.21], [1.74, 5.58, 6.75], [10.35, 2.08, 3.57], [6.99, 7.88, 7.8], [5.5, 1.98, 6.14], [8.25, 1.5, 5.32], [2.03, 0.24, 4.8], [1.42, 5.02, 1.49], [9.37, 3.64, 1.93], [3.95, 6.66, 2.21], [8.71, 1.01, 0.82], [3.33, 4.62, 9.64], [8.67, 7.12, 4.9], [9.74, 0.96, 9.03], [3.98, 9.47, 5.87], [5.6, 10.18, 8.02], [5.71, 6.0, 0.53], [7.83, 2.88, 7.76], [10.13, 7.29, 7.59], [2.01, 2.45, 2.3], [0.7, 9.89, 6.91], [2.49, 8.05, 0.89], [3.83, 9.67, 10.06], [0.48, 7.88, 4.92], [9.59, 4.01, 9.99], [2.42, 8.04, 7.49], [2.61, 2.78, 6.09], [6.79, 4.19, 2.9], [3.17, 0.94, 7.88], [9.09, 8.97, 10.07], [4.41, 7.22, 9.1], [0.54, 10.5, 1.27], [6.44, 9.51, 4.8], [8.48, 9.81, 6.82], [8.29, 8.98, 2.11], [9.56, 4.63, 4.59], [5.5, 0.88, 0.88], [3.22, 1.69, 0.03], [10.61, 7.58, 2.01], [1.17, 6.53, 9.42], [10.54, 1.91, 6.62]], "Sn": [[9.83, 0.22, 5.87], [2.88, 4.6, 5.37], [3.96, 1.57, 1.99], [2.89, 6.15, 8.34], [5.09, 5.11, 2.58], [8.39, 2.32, 9.64], [2.02, 8.94, 5.58], [7.74, 5.55, 3.99], [10.04, 5.69, 8.96], [6.02, 3.76, 7.14], [5.36, 4.24, 10.18], [6.98, 10.23, 1.34], [6.49, 0.89, 4.69]], "Zr": [[4.89, 8.39, 3.94], [9.06, 3.26, 6.15], [2.1, 3.43, 0.3], [4.88, 0.76, 9.46], [1.05, 0.66, 3.05], [7.53, 9.62, 8.63], [4.55, 7.89, 0.52], [10.54, 6.15, 5.71], [3.61, 1.04, 5.9], [1.77, 6.8, 2.38]]}}, "density": {"method": "The volume that VASP's r²SCAN+rVV10 gave after the learned potential's quench.", "known_error": "It was 4% from the measured density (root mean square) in 45 oxide glasses and dense films.", "g_per_cm3": 5.57}, "thermal_conductivity": {"method": "Calculated by the harmonic theory of Allen and Feldman, in r²SCAN+rVV10 without spin, by our plane-wave PAW DFT code. That relaxed the cell's atoms again at its volume, to 0.003 eV/Å, and found its force constants by perturbation theory, at 500 eV and Γ. They were interpolated to 4×4×4 wavevectors, with the long-ranged forces of the Born charges. A mode's diffusivity sums its couplings to the others by the heat flux, and we gave that sum's delta function a Gaussian's standard deviation of 1.2 meV, which is four spacings of the lower half of the modes. The modes have Bose–Einstein statistics, and the structure is frozen at every temperature. Anharmonicity, the long free paths of sound waves, any electrons' heat and a film's interfaces are left out.", "known_error": "It usually reads low, and it failed its check on films. For about 55 bulk oxide glasses at room temperature, it gave a median 0.8 of the measured value, and 0.65 to 1.1 for eight in ten. About a quarter of those were measured as diffusivities, which we multiplied by our own heat capacities. For 19 oxide and nitride films the median was 0.8 too, but that range was 0.5 to 1.6, and it predicted the changes between one laboratory's films no better than assuming none. In–Zn and In–Ga–Zn oxides read 0.45 to 0.75, and no oxide of Hf or Zr could be checked. Other temperatures are nearly unchecked, and the cold values can be much lower still, as Si₃N₄'s was at 100 K.", "at_300_k_w_per_m_k": 0.938, "along_x_y_and_z_at_300_k_w_per_m_k": [0.953, 0.929, 0.933], "by_temperature_w_per_m_k": {"100 K": 0.467, "150 K": 0.652, "200 K": 0.782, "250 K": 0.874, "300 K": 0.938, "400 K": 1.02, "500 K": 1.06, "600 K": 1.09}}, "dielectric_response": {"method": "Perturbation theory in r²SCAN+rVV10 by our DFT code, on a shifted 2×2×2 mesh, with the ions' part from the harmonic modes at Γ. One soft mode can dominate that part in a cell.", "known_error": "These weren't themselves checked against measurements. In 356 oxide cells both constants were a median 2% above those of a method in VASP, whose static constant erred by about 25% against measured oxides. That one was 1.6 to 1.8 times too high for five of nine films with much La or Zr, and only 0.4 to 0.6 of the four highest measured constants, those of Nb₂O₅, SrTa₂O₆, LaLuO₃ and a bismuth borate.", "electronic_dielectric_constant": 4.06, "static_dielectric_constant": 15.9, "mean_born_charges_e": {"Ga": 3.1, "Mg": 2.16, "O": -2.19, "Sn": 4.08, "Zr": 4.92}}, "run_times": ["r²SCAN+rVV10 relaxation, perturbation theory with a field and Allen–Feldman sums in our DFT code (98 atoms): 539 s on 16 vCPUs (AMD EPYC)."]}